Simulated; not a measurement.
{"formula": "Y3Mg2Pd2", "space_group": "Cmmm", "property": "magnetic ordering temperature, exchange couplings and magnons", "method": {"name": "r²SCAN linear response, with a classical Monte Carlo", "program": "The DFT code and UppASD 6.0.2"}, "notes": ["The spins are turned slightly, with all the electrons free to relax, and the energy is mapped on E = −Σ J e·e over pairs of unit vectors, so a positive J favours parallel spins.", "The response is on a k-mesh of 672 points, with 82 empty bands and a smearing of 0.1 eV.", "The model leaves out anisotropy, which can hold a collinear order against a small gain.", "The Curie–Weiss temperature is much rougher than an ordering temperature, and can have the wrong sign where couplings compete.", "A coupling's neighbours are the number of such pairs that an atom of its first site has, on average.", "An element's sites are numbered as they come in the structure."], "caution": "Some of these results are doubtful; see the notes after them.", "values": {"curie_temperature_K": null, "mean_field_temperature_K": null, "curie_weiss_temperature_K": 49, "model_keeps_the_order": false, "magnon_bandwidth_meV": null, "mean_spins_with_what_they_induce_μB": {"Y1": 0.36}, "chief_couplings": [{"pair": "Y1–Y1", "distance_Å": 3.69, "neighbours": 2, "J_meV": 2.76}, {"pair": "Y1–Y1", "distance_Å": 4.17, "neighbours": 2, "J_meV": -0.25}, {"pair": "Y1–Y1", "distance_Å": 5.57, "neighbours": 4, "J_meV": 0.43}, {"pair": "Y1–Y1", "distance_Å": 7.38, "neighbours": 2, "J_meV": 0.25}, {"pair": "Y1–Y1", "distance_Å": 8.33, "neighbours": 2, "J_meV": 0.64}, {"pair": "Y1–Y1", "distance_Å": 8.48, "neighbours": 4, "J_meV": 0.82}, {"pair": "Y1–Y1", "distance_Å": 9.11, "neighbours": 4, "J_meV": 0.33}, {"pair": "Y1–Y1", "distance_Å": 11.91, "neighbours": 8, "J_meV": -0.08}]}, "structure": {"cell": {"a": 4.166, "b": 22.255, "c": 3.692}, "sites": [["Y", "2a", 0, 0, 0], ["Y", "4i", 0, 0.1747, 0], ["Mg", "4j", 0, 0.4159, 0.5], ["Pd", "4j", 0, 0.29, 0.5]], "relaxed_in": "r²SCAN", "starting_structure": "a calculated one from the Alexandria database"}, "ground_state": {"method": "r²SCAN", "program": "dft", "energy_above_hull_meV_per_atom": 60, "magnetic_order": "ferromagnetic", "kind_of_order_is_decided_in_this_method": false}, "notes_on_the_results": {"notes": ["No d or f shell in it has a moment of over 0.25 μB, so the model takes the atoms with the largest moments for its spins. Such moments needn't act as rigid spins, so its temperatures may be far off.", "In this calculation it is a metal.", "All of one atom's couplings add up to: Y1 +12.8 meV. The model fades them out between 7 and 14 Å, and each sum is of the faded ones, though the chief couplings are given whole.", "Cooled in UppASD, the model ends in another collinear order, 0.12 meV per spin below this order. That gain is 1.8% of the cooled state's energy. In that state the Y1–Y1 pairs at 11.32 Å that are parallel in this order have a mean cosine of −1.00, and the Y1–Y1 pairs at 11.91 Å that are parallel in this order have a mean cosine of −1.00.", "In a classical Monte Carlo (UppASD) the cooled state orders at 37 K, against 50 K in mean field. Since that state isn't the collinear order that was calculated, neither of its temperatures is given as a value. In one direction its order has next to no stiffness, since its layers or chains are hardly coupled or since couplings cancel, and a lone layer or chain of such spins never quite orders. So the Monte Carlo's figure is only an estimate: the temperature at which the order spreads across the finite sample that was simulated, or across one of its layers. Whether and where the real crystal orders would depend on its anisotropy and on quantum fluctuations, which are left out. In at least one direction its spins are joined only by pairs over 10.5 Å apart, whose couplings the model mostly or wholly fades out, so the metal's own may be stronger.", "The remaining notes are on the crystal's structure and ground state.", "The magnetic order is undecided, since a rougher run with opposed spins, which are slight within the atomic spheres, ended near or below parallel spins and wasn't followed up. DFT often gives a metal weak moments that the real one lacks, so this one's may not be real."]}, "run_times": {"this_property": ["r²SCAN single point (7 atoms, 96 k-points, spin-polarised, light settings): 17 s on 4 vCPUs (Intel Xeon).", "r²SCAN single point with exchange couplings (7 atoms, 672 k-points, spin-polarised): 12 min on 16 vCPUs (Intel Xeon).", "UppASD, classical Heisenberg Monte Carlo temperature scan with the model's ground state (1 spin and 36 couplings per cell, supercells of some thousands of spins): 37 s on 16 vCPUs (Intel Xeon).", "Together these used 3.4 vCPU-hours."]}}